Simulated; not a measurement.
{"property": "how strain changes a hop's barrier", "host": "orthorhombic NiSi", "formula": "NiSi", "defect": "an interstitial He", "symbol": "He_i", "method": "Plane-wave PAW DFT, in a supercell of 96 sites with 4×4×4 k-points, Methfessel–Paxton smearing of 0.2 eV and the defect's own symmetry, at 0 K and without vibrations, dispersion or spin–orbit coupling. The starts are the lowest form and the highest saddle of the lowest path for long-range travel that a search with elastic bands had found in r²SCAN, without strain and with an older build. PBEsol relaxed the atoms to 0.005 eV/Å without strain, and to 0.01 at each strain of the series. The saddle, to twice those forces, came from a minimum-mode search on 2×2×2 k-points that tested its curvature and order once but not its ends, and was mostly followed by relaxations across that mode and our own Newton steps along it. r²SCAN and RPBE each moved the atoms again, without strain. Each method has its own lattice and elastic constants, and its cutoff's middle is 390 eV in PBEsol, 570 eV in r²SCAN and 390 eV in RPBE. Each relaxed cell was searched for lower electronic states of that symmetry. A strained one starts from the unstrained structure and magnetic order, so another form may come lower under strain. Dipoles come from the stress less the perfect supercell's, averaged over the defect's own symmetry.", "known_error": "This kind missed its check against measurements. The main methods missed five measured migration volumes, all small and four of them in metals, by 93% of their mean size on average, and one in its sign. PBEsol came within 15% on average of ten activation volumes of diffusion in Cu, Ag, Au and Al, but those are mostly the vacancy's formation. Five interstitials' anisotropies at rest in bcc metals came within 4% on average, though four were measured only as one range. No compound or saddle's anisotropy was checked. The k-mesh suits the barrier and the migration volume, in which its error mostly cancels, but is coarse for each state's own relaxation volume and dipole. ", "definitions": "Strain and stress are positive in tension. The conventional cell's a lies along x and its b in the plane of x and y, and tensors are listed as xx, yy, zz, yz, xz and xy. The elastic dipole is minus the formation energy's slope in the strain, with the atoms' chemical potentials fixed. The relaxation volume is that energy's slope in the pressure, where 1 Å³ is 6.24 meV/GPa. It's the crystal's change of volume at a fixed number of sites. An atom's listed neighbours are only its nearest, and may leave out bonds that are over about a tenth longer. The barrier is the saddle's energy over the lowest form's, which needn't lie beside it, and leaves out the defect's formation. The migration dipole is the saddle's less the mean over the lowest form's orientations, and a positive migration volume means that pressure raises the barrier. Under biaxial strain the crystal is a film on the named plane with a free face, and under uniaxial stress a bar along the named direction with free sides, both by linear elasticity.", "notes": ["In this host the slopes under biaxial strain or uniaxial stress depend on the k-mesh, and are rough. In four repeats on a finer k-mesh in this host, a slope under biaxial strain or uniaxial stress moved by 12 to 43% of its record's largest.", "Without strain, one such path runs only along one line, or any equivalent one, and the search found none as low that spreads further."], "host_crystal": {"space_group": "Pnma", "a_b_c_Å": {"PBEsol": [5.099, 3.359, 5.511], "r²SCAN": [5.111, 3.345, 5.568], "RPBE": [5.213, 3.378, 5.667]}, "volume_per_atom_Å3": {"PBEsol": 11.8, "r²SCAN": 11.9, "RPBE": 12.48}, "bulk_modulus_GPa": {"PBEsol": 182, "r²SCAN": 179, "RPBE": 156}, "elastic_constants_in_PBEsol_GPa": {"C11": 294, "C12": 178, "C13": 100, "C22": 244, "C23": 165, "C33": 246, "C44": 119, "C55": 142, "C66": 141}}, "lowest_form": {"structure_in_PBEsol": {"point_group_within_0.04_Å": "m", "in_words": "One He lies between the sites, with 4 Si at 2.00 to 2.16 Å and 1 Ni at 2.11 Å.", "nearest_atoms_Å": ["He 0.00 0.00 0.00", "Si -0.53 0.00 -1.92", "Si 0.27 -1.78 1.03", "Si 0.27 1.78 1.03", "Ni -1.37 0.00 1.61", "Si 2.16 0.00 0.00"]}, "Bader_charges_and_volumes_in_PBEsol": "He -0.18 e and 3.6 Å³; the perfect host's Ni -0.57 e and 12.2 Å³; the perfect host's Si +0.57 e and 11.4 Å³", "elastic_dipole_eV": {"PBEsol": [6.9, 8.3, 7.8, 0.0, 0.8, 0.0], "r²SCAN": [7.2, 8.8, 8.2, 0.0, 0.9, 0.0], "RPBE": [6.9, 8.2, 7.8, 0.0, 0.8, 0.0]}, "relaxation_volume_Å3": {"PBEsol": 6.7, "r²SCAN": 7.2, "RPBE": 7.8}}, "saddle": {"structure_in_PBEsol": {"point_group_within_0.04_Å": "1", "in_words": "One He has 2 Ni at 1.98 to 2.08 Å and 1 Si at 1.98 Å, and lies 1.00 Å from a site of Si, which in the perfect crystal has 6 neighbours at a mean 2.33 Å. One Si lies between the sites, with 1 He at 1.98 Å and 4 Ni at 2.18 to 2.30 Å.", "nearest_atoms_Å": ["Si 0.11 0.32 -0.93", "He -0.11 -0.32 0.93", "Ni -1.07 0.29 2.54", "Ni 1.68 0.34 1.76", "Ni -1.10 2.12 -1.09", "Ni -1.12 -1.50 -1.14", "Ni 1.49 2.04 -0.40", "Ni 1.54 -1.42 -0.46"]}, "Bader_charges_and_volumes_in_PBEsol": "He -0.14 e and 4.3 Å³; Si +0.63 e and 10.6 Å³", "elastic_dipole_eV": {"PBEsol": [11.0, 11.4, 11.8, 0.5, -1.6, 0.9], "r²SCAN": [10.8, 12.0, 13.7, 0.5, -1.4, 0.4], "RPBE": [11.0, 11.3, 13.2, 0.7, -1.4, 0.6]}, "relaxation_volume_Å3": {"PBEsol": 10.1, "r²SCAN": 11.1, "RPBE": 12.4}}, "hop": {"largest_moves_between_its_ends": "He by (0.4, -1.7, 0.3) Å and Si by (-0.3, 0.1, 1.2) Å", "barrier_eV": {"PBEsol": 1.06, "r²SCAN": 0.88, "RPBE": 0.86}, "migration_dipole_eV": {"PBEsol": [4.2, 3.1, 4.0, 0.5, -1.6, 0.9], "r²SCAN": [3.6, 3.1, 5.4, 0.5, -1.4, 0.4], "RPBE": [4.1, 3.1, 5.4, 0.7, -1.4, 0.6]}, "migration_volume_Å3": {"PBEsol": 3.4, "r²SCAN": 3.9, "RPBE": 4.6}, "slopes_of_the_barrier": {"meV_per_%_of_strain_under_uniaxial_stress": {"[1 0 0]": {"PBEsol": -22, "r²SCAN": -17, "RPBE": -22}}}, "classical_rates_with_an_assumed_prefactor_of_1e13_per_s": {"at_400_°C": {"log10_of_hops_per_s": {"PBEsol": 5.0, "r²SCAN": 6.4, "RPBE": 6.6}, "factor_at_1_GPa_of_pressure": {"PBEsol": 0.69, "r²SCAN": 0.66, "RPBE": 0.61}, "range_of_the_methods_in_decades": 1.5}}}, "agreement_of_the_methods": "Each of the defect's volumes and slopes has 3 methods. Of the 5 that aren't close to zero, they agree on every sign, and their range is a median 21% of the largest size. With PBEsol on 6×6×6 k-points, the migration volume is 3.6 Å³ against 3.4, which differs by 1% of the host's volume per atom. Its dipole's components change by up to 0.3 eV and its principal values by 0.1, of at most 5.8. The barrier there is 1.07 eV against 1.06, a change of 0.5%.", "series_in_PBEsol": {"hydrostatic_pressure": {"volume_change_%": [-1.5, 0.0, 1.5], "pressure_GPa": [2.82, 0.0, -2.63], "lowest_form": {"mean_distance_from_He_to_its_4_nearest_Si_Å": [2.063, 2.076, 2.089]}, "saddle": {"mean_distance_from_He_to_its_2_nearest_Ni_Å": [2.013, 2.028, 2.042]}, "barrier_eV": [1.122, 1.065, 1.005]}, "biaxial_strain_on_(0 0 1)": {"strain_%": [-2.0, -1.0, 0.0, 1.0, 2.0], "stress_GPa": [-6.68, -3.2, 0.0, 2.91, 5.59], "volume_change_per_unit_strain": 0.92, "lowest_form": {"mean_distance_from_He_to_its_4_nearest_Si_Å": [2.065, 2.07, 2.076, 2.083, 2.09]}, "saddle": {"mean_distance_from_He_to_its_2_nearest_Ni_Å": [2.005, 2.017, 2.028, 2.04, 2.052]}, "barrier_eV": [1.091, 1.086, 1.065, 1.029, 0.988]}, "uniaxial_stress_along_[1 0 0]": {"strain_%": [-1.0, 0.0, 1.0], "stress_GPa": [-1.74, 0.0, 1.46], "volume_change_per_unit_strain": 0.32, "lowest_form": {"mean_distance_from_He_to_its_4_nearest_Si_Å": [2.075, 2.076, 2.077]}, "saddle": {"mean_distance_from_He_to_its_2_nearest_Ni_Å": [2.022, 2.028, 2.034]}, "barrier_eV": [1.086, 1.065, 1.039]}}, "run_times": ["PBEsol relaxation and search for lower states of the perfect supercell, in the DFT code, 2 runs (96 atoms): 40 to 69 s each on 32 vCPUs (AMD EPYC).", "PBEsol relaxation and search for lower states, in the DFT code, 2 runs (97 atoms): 130 to 1,256 s each on 32 vCPUs (AMD EPYC, Intel Xeon).", "PBEsol relaxations and searches for lower states under strain of the perfect supercell, in the DFT code, 3 runs (96 atoms): 86 to 167 s each on 32 vCPUs (AMD EPYC).", "PBEsol relaxations and searches for lower states under strain, in the DFT code, 3 runs (97 atoms): 313 to 771 s each on 32 vCPUs (Intel Xeon).", "PBEsol saddle search, in the DFT code (97 atoms): 270 s on 32 vCPUs (Intel Xeon).", "PBEsol saddle search and search for lower states, in the DFT code, 2 runs (97 atoms): 202 to 405 s each on 32 vCPUs (AMD EPYC).", "PBEsol saddle searches and searches for lower states under strain, in the DFT code, 3 runs (97 atoms): 532 to 935 s each on 32 vCPUs (AMD EPYC, Intel Xeon).", "r²SCAN relaxation and search for lower states of the perfect supercell, in the DFT code (96 atoms): 93 s on 32 vCPUs (AMD EPYC).", "r²SCAN relaxation and search for lower states, in the DFT code (97 atoms): 277 s on 32 vCPUs (AMD EPYC).", "r²SCAN saddle search and search for lower states, in the DFT code (97 atoms): 1,442 s on 32 vCPUs (AMD EPYC).", "RPBE relaxation and search for lower states of the perfect supercell, in the DFT code (96 atoms): 44 s on 32 vCPUs (AMD EPYC).", "RPBE relaxation and search for lower states, in the DFT code (97 atoms): 386 s on 32 vCPUs (Intel Xeon).", "RPBE saddle search and search for lower states, in the DFT code (97 atoms): 235 s on 32 vCPUs (AMD EPYC).", "PBEsol saddle search and search for lower states, in the DFT code, in which at least one calculation stopped for want of memory (97 atoms): 486 s on 32 vCPUs (AMD EPYC)."]}